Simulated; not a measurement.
{"formula": "Hf2Rh3Ir3", "space_group": "Pmmm", "property": "Bader charges", "method": {"name": "r²SCAN, with Bader's analysis of the density", "program": "our DFT code", "known_error": "In our tests on over 100 crystals, our DFT code's and VASP's mean charges of an element differed by 0.01 e in the median, and by about 0.3 e at most, in perchlorates, where our DFT code's match a calculation with all the electrons."}, "notes": ["Sites are numbered by element in the order of the structure's list, and are given only where an element's atoms differ by 0.05 e or more.", "A Bader charge is not an oxidation state: in a salt it's usually smaller, and in an alloy it also counts how the atoms share the space.", "Our own script averages the atoms' charges, and gives any maximum of the density on a bond between two like atoms of a non-metal or metalloid to those atoms.", "Electrons between the atoms, as in an electride, count as an atom's unless the density has a maximum there.", "The values leave out spin–orbit coupling."], "structure": {"cell": {"a": 3.923, "b": 3.941, "c": 7.847}, "sites": [["Hf", "2q", 0, 0, 0.2494], ["Rh", "1b", 0.5, 0, 0], ["Rh", "1d", 0.5, 0, 0.5], ["Rh", "1e", 0, 0.5, 0], ["Ir", "1g", 0, 0.5, 0.5], ["Ir", "2t", 0.5, 0.5, 0.2505]], "relaxed_in": "r²SCAN", "starting_structure": "a calculated one from the Alexandria database"}, "values": {"mean_charges_e": {"Hf": 1.85, "Rh": -0.46, "Ir": -0.77}, "charges_of_unlike_sites_e": {"Rh1": -0.5, "Rh2": -0.39, "Rh3": -0.49, "Ir1": -0.72, "Ir2": -0.79}, "mean_basin_volumes_Å3": {"Hf": 11.2, "Rh": 15.4, "Ir": 17.5}}, "ground_state": {"method": "r²SCAN", "program": "our DFT code", "energy_above_hull_meV_per_atom": 1, "magnetic_order": "none"}, "run_times": {"this_property": ["Our DFT code, r²SCAN single point with Bader charges (8 atoms, 800 k-points): 48 s on 4 vCPUs (AMD EPYC)."]}}